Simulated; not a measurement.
{"formula": "Fr2CeAgCl6", "space_group": "Fm-3m", "property": "effective masses", "method": {"name": "r²SCAN+U without spin–orbit coupling or phonons, as the bare bands' conductivity masses, averaged over each edge's carriers at 300 K", "program": "The DFT code and BoltzTraP2 26.3.1"}, "notes": ["The distance to the next band is the least at one k-point, among the states within 0.1 eV of the edge.", "A density-of-states mass is that of one band with both spins which would hold as many carriers.", "Spin–orbit coupling on its heavy atoms can change the masses markedly.", "The moments are held in their order, which a real crystal may have lost at 300 K. Another order, even of nearly the same energy, can halve or double a heavy mass.", "Values are capped at 50 mₑ. A heavier mass is only rough, and the interpolation's noise can make it far too light.", "These masses can depend strongly on the U, and with the same U two codes differed by a quarter in one of our tests. Real carriers in such a crystal may hop as small polarons, which are left out.", "The remaining notes are on the crystal's structure and ground state.", "Nearly all the compounds of Fr from which the hull is built are copies of like elements' compounds, so a missing competing phase is likelier than usual.", "In our tests on UO₂, CeO₂ and CeF₃, the gap in r²SCAN+U was about 1 to 3 eV too narrow (against the measured gaps in Chen and Kaltsoyannis, J. Phys. Chem. C 126, 11426, 2022; Lukens et al., Chemical Science, 2023; and Itoh et al., Journal of Luminescence, 2009).", "r²SCAN+U can choose the wrong magnetic order, or give one to a crystal that really has none."], "caution": "Some of these results are doubtful; see the notes after them.", "structure": {"cell": {"a": 10.973}, "sites": [["Fr", "8c", 0.25, 0.25, 0.25], ["Ag", "4a", 0, 0, 0], ["Ce", "4b", 0.5, 0.5, 0.5], ["Cl", "24e", 0.2495, 0, 0]], "relaxed_in": "r²SCAN+U (U = 1 eV on Ce)", "starting_structure": "a guess, made by putting other elements into another crystal's structure, with its cell estimated from like compounds, by learned potentials and a fit to DFT's volumes"}, "values": {"electron_mass_mₑ": 16, "electron_density_of_states_mass_mₑ": 11, "effective_density_of_conduction_states_at_300_K_per_cm3": 9.2e+20, "conduction_bottom_at": "L", "distance_to_the_next_conduction_band_of_its_spin_eV": 0.0, "distance_to_the_conduction_bottom_of_the_other_spin_eV": 0.88, "hole_mass_mₑ": "over 50", "hole_density_of_states_mass_mₑ": 24, "effective_density_of_valence_states_at_300_K_per_cm3": 2.9e+21, "valence_top_at": "W", "distance_to_the_next_valence_band_of_its_spin_eV": 1.04, "distance_to_the_valence_top_of_the_other_spin_eV": 1.01}, "ground_state": {"method": "r²SCAN+U", "program": "dft", "energy_above_hull_meV_per_atom": 0, "magnetic_order": "ferromagnetic", "kind_of_order_is_decided_in_this_method": false}, "notes_on_the_results": {"notes": ["The valence band comes within 0.02 eV of its top at L too.", "Holes, whose edge lies at W: 16000 mₑ in all directions. Their band comes within 0.02 eV of that edge at L, where the gap counts as direct. Their density-of-states mass, that of one band with both spins which would hold as many carriers as all their valleys do, is 23.7 mₑ. At the edge's own wavevector, the next band of its spin lies 1.21 eV lower. Among the states within 0.1 eV of the edge, that vertical distance falls to about 1.04 eV. The other spin's edge lies about 1.01 eV lower.", "HSE06 puts the conduction bottom at Γ, so the electrons' masses may differ from these.", "HSE06 puts the valence top at Γ, so the holes' masses may differ from these.", "The gap of these bands, 2.09 eV, is well under HSE06's, 4.71, so their edges may be other states than the real ones, or have other shapes.", "The conduction band may be cerium's 4f, which r²SCAN misplaces.", "The remaining notes are on the crystal's structure and ground state.", "The magnetic order is undecided, since the lowest states are too close to rank with confidence. The spins lie 7.8 Å or more apart and hardly couple, so they would be paramagnetic at all but the lowest temperatures."], "on_the_method": {"known_error": "We have no test on magnets or on bands as narrow as its electrons' and holes', whose masses depend strongly on the functional and the U, and whose real carriers often hop as small polarons."}}, "run_times": {"this_property": ["r²SCAN+U single point with band energies, 2 runs (10 atoms, 128 k-points, spin-polarised): 41 s (bands at 1 k-point) and 47 s (bands at 16 k-points) on 4 vCPUs (Intel Xeon).", "r²SCAN+U single point with band energies, 3 runs (10 atoms, 128 k-points, spin-polarised): from 29 s (bands at 61 k-points) to 70 s (bands at 320 k-points) on 16 vCPUs (Intel Xeon), summing to 2.6 min.", "BoltzTraP2, band interpolation and Boltzmann transport (10 atoms, 4 bands, 41 irreducible k-points): 3 s on 4 vCPUs (Intel Xeon).", "Together these used 48 vCPU-minutes."]}}